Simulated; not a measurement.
{"material": "amorphous SiO₂/largely crystalline HfO₂ with an oxide layer of 75% Li and 25% Ca", "family": "dipole layers between amorphous silica and largely crystalline hafnia", "design": {"dopant": "Li", "codopant": "Ca", "share": 25}, "added_cations_1e14_per_cm2": {"Ca": 1.81, "Li": 5.44}, "method": "Learned potentials made this structure. NEP89 quenched the two films, and PET-MAD relaxed them, and then, with every mass set to 25 u, melted the middle of the stack at 5000 K, held it at 3200 K for 4.5 ps, cooled it to 1400 K in 9 ps and then to 100 K, and relaxed it. r²SCAN at 500 eV (PAW, Γ point, dipole correction) then relaxed it for up to 12 steps, towards 0.12 eV/Å. Atoms tagged 0 stayed where the potentials put them, and those tagged 2 moved as one body. The undoped stacks' and crystalline oxides' values were calculated beforehand in the DFT code, with the same PAW files. A threshold shift is the vacuum step of a blank, which is the same stack with a layer of HfO₂, less this stack's.", "check_against_measurements": "This method missed its check: for six elements, differences between mean shifts were 0.32 V off, where 0.25 was allowed and predicting no change gives 0.44. That supports a large change's direction, and not its size. The other quantities are unchecked. No measured shift was compared for Ca. No measured shift was compared for Li.", "limits": "There is no silicon channel, gate metal or fixed charge, and the layer was put at the interface by hand. The potentials have no explicit long-range electrostatics. PET-MAD's energies favour large dipoles more than r²SCAN's do, so it probably exaggerates differences between layers. The slab's free faces can set its gap. The melt's height is fixed by an assumed volume for each oxide, which the added thickness mostly repeats.", "note": "This is one small glass. Its step scatters from glass to glass by 0.6 to 1.2 V, depending on the layer, so only the mean of many is a prediction. A state's shares are as the DFT code divides it among the atoms, and another division would give other shares.", "zero_of_the_shifts": "The blank only adds HfO₂ to HfO₂, which should shift nothing, yet its vacuum step lies 0.26 ± 0.05 V from that of the stack with no layer, for an unknown cause. So the zero of these shifts is unsure by about that much, and those from the blank were mostly more negative than the measured ones.", "threshold_shift_of_all_cells_V": {"mean": -0.872, "standard_error": 0.086, "cells": 127, "mean_from_the_stack_with_no_layer": -0.613}, "r2SCAN": {"vacuum_step_hafnia_less_silica_eV": 0.408, "slab_gap_eV": 3.896, "highest_filled_state_shares": {"O": 0.95, "Si": 0.0, "Hf": 0.05, "Ca": 0.0, "Li": 0.0}, "lowest_empty_state_shares": {"O": 0.67, "Si": 0.29, "Hf": 0.01, "Ca": 0.0, "Li": 0.03}, "threshold_shift_V": -1.993, "largest_force_left_eV_per_angstrom": 0.099, "dopants": {"Ca": {"effective_coordination_number": 4.7, "oxygen_bond_angstrom": 2.313, "share_of_its_oxygens_on_Si": 0.6, "share_of_its_oxygens_on_Hf": 0.5}, "Li": {"effective_coordination_number": 2.78, "oxygen_bond_angstrom": 1.957, "share_of_its_oxygens_on_Si": 0.61, "share_of_its_oxygens_on_Hf": 0.5}}, "Si_O_Si_bridges": 44, "oxygens_on_one_Si": 8, "O_O_bonds": 0}, "structure_from_the_learned_potentials": {"cell_angstrom": [10.5, 10.5, 28.0], "elements": "O O Si O O O O Si O O O Si O O O Si O Si Si O O O O O O O Si O Si Si O O O Si O O Si O Si O Si O O O O Si O O Si O Si O O O O Si O O Si O O Si Si O O Si Si O Si Si O O O Hf O Hf O Hf Hf Hf Hf Hf O O O O O Hf O O O O O O O Hf O Hf O Hf O Hf O O Hf O Hf O Hf O O O Hf O O O O Hf O O O O O Hf O Hf Hf O O O Hf O Hf O O O O Hf O Hf O O O O O Ca O O Li Li Ca Li O O Li Li Li", "tags": "0111011001111001111101001101100101010000011001100000110001111011000011011112221212222212111212112221222111221211112221221212112112111111222221211111111111111", "positions_angstrom": [[8.967, 6.445, 8.419], [10.212, 9.053, 12.71], [1.711, 2.147, 14.072], [5.057, 6.607, 10.076], [9.405, 0.626, 8.305], [9.226, 4.134, 13.275], [9.429, 4.811, 10.554], [9.169, 3.607, 6.55], [5.308, 5.463, 5.591], [2.116, 4.286, 16.936], [8.37, 7.199, 13.094], [7.328, 6.713, 11.959], [3.207, 7.474, 11.724], [7.286, 8.563, 8.182], [1.901, 3.538, 7.832], [0.658, 10.289, 12.3], [8.136, 0.085, 10.569], [2.034, 4.391, 9.171], [9.534, 10.375, 9.749], [2.852, 9.434, 9.909], [4.008, 9.13, 7.672], [3.606, 4.728, 9.29], [6.119, 5.39, 8.024], [0.86, 5.498, 9.092], [4.732, 9.621, 11.826], [8.017, 0.728, 13.224], [3.455, 10.267, 8.667], [6.097, 1.216, 11.404], [3.305, 9.092, 11.447], [6.698, 5.622, 6.472], [3.082, 10.198, 5.51], [0.208, 0.29, 10.793], [2.336, 0.606, 7.843], [9.908, 7.715, 13.647], [7.866, 4.524, 6.125], [0.644, 1.072, 13.345], [9.377, 0.523, 6.678], [7.292, 7.122, 6.116], [1.704, 3.716, 6.229], [3.676, 7.601, 5.376], [1.979, 0.696, 6.248], [2.197, 9.84, 12.365], [5.76, 6.857, 12.507], [3.804, 6.419, 7.556], [4.608, 0.813, 9.19], [2.973, 3.602, 11.706], [5.785, 3.151, 9.583], [8.884, 2.026, 6.226], [8.414, 7.812, 9.093], [9.402, 3.874, 8.135], [4.685, 5.792, 8.747], [0.396, 0.261, 6.1], [1.814, 3.633, 10.567], [2.096, 3.363, 13.028], [2.661, 4.949, 5.666], [9.754, 5.168, 9.04], [0.123, 4.007, 5.868], [8.31, 2.626, 11.318], [7.689, 1.179, 11.74], [3.84, 4.979, 11.964], [7.658, 7.49, 10.537], [7.172, 8.71, 6.549], [8.652, 4.137, 11.823], [3.9, 2.311, 11.376], [8.358, 9.813, 6.18], [4.127, 9.036, 6.055], [3.829, 6.07, 5.973], [2.122, 2.226, 5.672], [4.438, 6.45, 11.599], [5.114, 1.954, 10.288], [5.762, 9.239, 5.883], [9.655, 8.791, 9.378], [5.669, 1.899, 16.487], [7.114, 3.247, 17.041], [5.169, 4.311, 17.11], [3.782, 9.436, 21.089], [0.28, 5.555, 22.569], [2.029, 1.6, 22.193], [3.843, 8.328, 16.998], [7.277, 4.192, 21.099], [5.33, 5.67, 18.577], [2.03, 6.852, 22.197], [9.02, 5.602, 20.618], [7.282, 8.0, 22.624], [9.018, 0.352, 20.606], [0.28, 7.998, 22.62], [1.985, 9.265, 16.958], [0.279, 4.189, 21.095], [7.247, 9.772, 18.981], [5.369, 9.586, 16.876], [8.896, 2.235, 16.713], [5.533, 8.322, 20.808], [7.151, 1.832, 18.603], [2.029, 5.601, 20.614], [0.637, 6.796, 17.934], [10.346, 8.565, 17.134], [7.277, 2.747, 22.622], [7.279, 9.438, 21.09], [9.026, 3.076, 20.806], [9.241, 5.746, 18.372], [9.029, 8.322, 20.805], [0.278, 9.437, 21.091], [7.274, 0.305, 22.564], [3.82, 1.616, 18.292], [5.305, 5.525, 15.457], [0.213, 9.623, 18.906], [9.025, 1.602, 22.192], [5.528, 3.076, 20.808], [2.026, 0.366, 18.406], [5.531, 5.604, 20.616], [3.76, 9.649, 18.936], [0.433, 6.529, 13.672], [0.343, 3.057, 17.178], [7.313, 4.716, 18.696], [3.781, 0.302, 22.562], [2.031, 3.073, 20.803], [0.28, 2.745, 22.615], [8.857, 0.678, 18.478], [5.527, 0.353, 20.604], [3.78, 7.997, 22.62], [0.171, 1.66, 18.648], [2.03, 8.322, 20.805], [3.618, 6.904, 18.424], [5.531, 6.851, 22.202], [9.692, 8.311, 15.141], [3.71, 2.641, 16.405], [5.528, 1.598, 22.192], [9.03, 10.096, 16.832], [3.771, 4.45, 19.099], [0.272, 0.305, 22.562], [5.516, 0.472, 18.35], [3.123, 1.583, 14.61], [2.09, 5.524, 18.524], [5.846, 6.854, 17.044], [9.497, 4.719, 16.728], [1.877, 1.67, 16.865], [7.276, 5.555, 22.58], [9.028, 6.853, 22.201], [3.776, 2.745, 22.622], [3.78, 4.189, 21.096], [2.027, 0.35, 20.61], [0.326, 4.38, 18.964], [3.78, 5.555, 22.571], [3.725, 6.956, 15.472], [7.066, 4.49, 15.345], [9.15, 2.238, 14.392], [8.702, 7.503, 17.765], [0.704, 2.961, 15.055], [4.423, 0.726, 12.923], [8.461, 9.788, 15.03], [1.991, 5.348, 14.68], [8.856, 5.16, 14.879], [7.309, 5.097, 11.68], [3.991, 4.178, 14.939], [7.018, 4.327, 9.608], [7.069, 8.46, 17.547], [6.157, 9.754, 10.688]]}, "structure_after_r2SCAN": {"cell_angstrom": [10.5, 10.5, 28.0], "elements": "O O Si O O O O Si O O O Si O O O Si O Si Si O O O O O O O Si O Si Si O O O Si O O Si O Si O Si O O O O Si O O Si O Si O O O O Si O O Si O O Si Si O O Si Si O Si Si O O O Hf O Hf O Hf Hf Hf Hf Hf O O O O O Hf O O O O O O O Hf O Hf O Hf O Hf O O Hf O Hf O Hf O O O Hf O O O O Hf O O O O O Hf O Hf Hf O O O Hf O Hf O O O O Hf O Hf O O O O O Ca O O Li Li Ca Li O O Li Li Li", "tags": "0111011001111001111101001101100101010000011001100000110001111011000011011112221212222212111212112221222111221211112221221212112112111111222221211111111111111", "positions_angstrom": [[8.967, 6.445, 8.419], [10.048, 9.091, 12.519], [1.533, 2.17, 13.989], [5.019, 6.63, 10.066], [9.405, 0.626, 8.305], [9.102, 4.206, 13.249], [9.429, 4.797, 10.546], [9.169, 3.607, 6.55], [5.308, 5.463, 5.591], [1.907, 4.396, 16.734], [8.284, 7.16, 13.019], [7.249, 6.679, 11.889], [3.155, 7.481, 11.691], [7.286, 8.563, 8.182], [1.901, 3.538, 7.832], [0.564, 10.301, 12.228], [8.119, 0.077, 10.539], [2.03, 4.391, 9.163], [9.519, 10.37, 9.733], [2.85, 9.448, 9.913], [4.008, 9.13, 7.672], [3.59, 4.746, 9.276], [6.119, 5.39, 8.024], [0.86, 5.498, 9.092], [4.639, 9.662, 11.912], [7.954, 0.681, 13.179], [3.455, 10.267, 8.667], [6.08, 1.208, 11.36], [3.239, 9.105, 11.47], [6.698, 5.622, 6.472], [3.082, 10.198, 5.51], [0.211, 0.343, 10.713], [2.336, 0.606, 7.843], [9.834, 7.732, 13.455], [7.866, 4.524, 6.125], [0.499, 1.073, 13.264], [9.377, 0.523, 6.678], [7.292, 7.122, 6.116], [1.704, 3.716, 6.229], [3.676, 7.601, 5.376], [1.979, 0.696, 6.248], [2.083, 9.809, 12.358], [5.694, 6.81, 12.484], [3.804, 6.419, 7.556], [4.608, 0.813, 9.19], [2.913, 3.578, 11.689], [5.712, 3.174, 9.573], [8.884, 2.026, 6.226], [8.414, 7.812, 9.093], [9.402, 3.874, 8.135], [4.685, 5.792, 8.747], [0.396, 0.261, 6.1], [1.805, 3.562, 10.502], [1.941, 3.372, 12.939], [2.661, 4.949, 5.666], [9.754, 5.168, 9.04], [0.123, 4.007, 5.868], [8.29, 2.617, 11.307], [7.66, 1.165, 11.702], [3.756, 4.975, 11.909], [7.611, 7.49, 10.5], [7.172, 8.71, 6.549], [8.594, 4.146, 11.783], [3.874, 2.302, 11.398], [8.358, 9.813, 6.18], [4.127, 9.036, 6.055], [3.829, 6.07, 5.973], [2.122, 2.226, 5.672], [4.364, 6.442, 11.571], [5.076, 1.961, 10.293], [5.762, 9.239, 5.883], [9.656, 8.785, 9.369], [5.444, 1.989, 16.32], [6.874, 3.338, 16.898], [4.956, 4.409, 16.92], [3.55, 9.539, 20.867], [0.049, 5.658, 22.347], [1.797, 1.703, 21.97], [3.628, 8.418, 16.741], [7.046, 4.295, 20.877], [5.097, 5.79, 18.364], [1.799, 6.955, 21.975], [8.788, 5.706, 20.395], [7.05, 8.103, 22.402], [8.786, 0.455, 20.384], [0.048, 8.101, 22.397], [1.773, 9.354, 16.74], [0.048, 4.292, 20.872], [7.023, 9.858, 18.73], [5.134, 9.686, 16.623], [8.68, 2.342, 16.593], [5.301, 8.425, 20.586], [6.923, 1.925, 18.422], [1.797, 5.704, 20.391], [0.417, 6.893, 17.711], [10.162, 8.66, 16.936], [7.046, 2.85, 22.399], [7.048, 9.541, 20.867], [8.795, 3.179, 20.583], [9.015, 5.864, 18.157], [8.797, 8.425, 20.583], [0.047, 9.54, 20.868], [7.043, 0.408, 22.341], [3.612, 1.719, 18.14], [5.11, 5.601, 15.25], [-0.009, 9.72, 18.69], [8.794, 1.704, 21.969], [5.296, 3.178, 20.585], [1.817, 0.443, 18.211], [5.3, 5.707, 20.393], [3.548, 9.738, 18.707], [0.406, 6.603, 13.338], [0.131, 3.157, 17.041], [7.087, 4.824, 18.481], [3.55, 0.405, 22.34], [1.8, 3.176, 20.58], [0.048, 2.848, 22.392], [8.64, 0.765, 18.249], [5.295, 0.456, 20.381], [3.549, 8.1, 22.397], [-0.051, 1.752, 18.476], [1.798, 8.426, 20.583], [3.391, 7.008, 18.17], [5.3, 6.954, 21.98], [9.636, 8.321, 14.942], [3.508, 2.762, 16.293], [5.296, 1.701, 21.97], [8.864, 10.207, 16.566], [3.545, 4.563, 18.87], [0.04, 0.408, 22.34], [5.297, 0.551, 18.134], [2.953, 1.618, 14.511], [1.87, 5.64, 18.32], [5.637, 6.947, 16.81], [9.277, 4.815, 16.53], [1.675, 1.783, 16.72], [7.045, 5.658, 22.357], [8.797, 6.956, 21.979], [3.545, 2.848, 22.399], [3.548, 4.292, 20.874], [1.795, 0.453, 20.387], [0.107, 4.485, 18.749], [3.548, 5.658, 22.349], [3.515, 7.032, 15.226], [6.843, 4.537, 15.147], [8.957, 2.291, 14.342], [8.487, 7.612, 17.535], [0.503, 3.0, 14.919], [4.25, 0.745, 13.052], [8.385, 9.819, 14.767], [1.81, 5.412, 14.528], [8.583, 5.247, 14.779], [7.238, 5.075, 11.543], [3.802, 4.244, 14.752], [7.004, 4.282, 9.604], [6.854, 8.566, 17.276], [6.064, 9.78, 10.777]]}, "run_times": ["melt and quench of 2 cells with the learned potential PET-MAD, 64 runs (157 atoms): 1,968 to 5,883 s each on 4 vCPUs (AMD EPYC, Intel Xeon).", "r²SCAN relaxation, 127 runs (157 atoms): 94 to 970 s each on 16 vCPUs (AMD EPYC, Intel Xeon).", "HSE06 single point, 4 runs (157 atoms): 369 to 795 s each on 16 vCPUs (AMD EPYC, Intel Xeon)."]}